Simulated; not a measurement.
{"formula": "(NH4)2PdCl6", "space_group": "P2_1/c", "property": "Bader charges", "method": {"name": "r²SCAN+rVV10, with Bader's analysis of the density", "program": "our DFT code", "known_error": "In our tests on over 100 crystals, our DFT code's and VASP's mean charges of an element differed by 0.01 e in the median, and by about 0.3 e at most, in perchlorates, where our DFT code's match a calculation with all the electrons."}, "notes": ["A Bader charge is not an oxidation state: in a salt it's usually smaller, and in an alloy it also counts how the atoms share the space.", "Our own script averages the atoms' charges, and gives any maximum of the density on a bond between two like atoms of a non-metal or metalloid to those atoms."], "caution": "The crystal's structure or ground state is in some doubt; see the notes after the results.", "structure": {"cell": {"a": 6.815, "b": 6.818, "c": 12.002, "beta": 124.51}, "sites": [["N", "4e", 0.2513, 0.0001, 0.7501], ["H", "4e", 0.0997, 0.5565, 0.1656], ["H", "4e", 0.2318, 0.1483, 0.7557], ["H", "4e", 0.28, 0.5676, 0.3347], ["H", "4e", 0.3942, 0.5229, 0.2444], ["Pd", "2a", 0, 0, 0], ["Cl", "4e", 0.2204, 0.2408, 0.4982], ["Cl", "4e", 0.237, 0.003, 0.2355], ["Cl", "4e", 0.2593, 0.7222, 0.5]], "relaxed_in": "r²SCAN+rVV10", "starting_structure": "a calculated one from the Materials Project"}, "values": {"mean_charges_e": {"N": -1.14, "H": 0.49, "Pd": 1.04, "Cl": -0.45}, "mean_basin_volumes_Å3": {"N": 14.3, "H": 2.8, "Pd": 12.5, "Cl": 27.6}}, "ground_state": {"method": "r²SCAN+rVV10", "program": "our DFT code", "energy_above_hull_meV_per_atom": 0, "magnetic_order": "none"}, "notes_on_the_results": {"notes": ["The remaining notes are on the crystal's structure and ground state.", "In our tests on crystals of molecules, so narrow a gap in r²SCAN+rVV10 was typically 25 to 40% narrower than HSE06's."]}, "run_times": {"this_property": ["Our DFT code, r²SCAN+rVV10 single point with Bader charges (34 atoms, 90 k-points): 23 s on 16 vCPUs (AMD EPYC)."]}}